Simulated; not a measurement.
{"formula": "C19H19FeN", "space_group": "P2_1", "property": "orbital make-up of the electronic states", "method": {"name": "r²SCAN+rVV10, with Löwdin's projections of the states", "program": "our DFT code", "known_error": "In our tests on 61 crystals, our DFT code and VASP agreed within 0.05 eV on a centre and 1 point on a share nine times in ten, but another choice of orbitals often changes a share by 10 to 60% of itself, and typically moves a centre by 0.1 eV, or by 0.3 for an early metal's d and 0.7 for a metal's p."}, "notes": ["Our DFT code projects the states on free atoms' orbitals, made orthogonal by Löwdin's method, and our own script averages over energy, so counts and shares are approximate.", "A shell's centre is the mean energy of the middle 80% of its filled states, over all its element's atoms, and its marks are the means around their 10% and 90% points. Its count includes its share of the bonds, so a formally empty shell has one too.", "What a shell has below the lowest energy that is counted, as in the 2s bands of N, O and F, is left out, so its count can be short.", "Energies are from the valence-band top, and states are counted down to −12 eV. A shell may have gaps between its marks, so its centre is a mean and needn't be a level. Weight in a distant band can pull a mark far out, and the centre too.", "The shares of the highest filled and the lowest empty state are means over any states that are degenerate with them. Those within 0.3 eV can differ, since a flatter band nearby can outweigh that state.", "The rest of the states lies in shells that aren't named, such as most elements' outer s, or in no orbital, as between the atoms. Most metals' empty p shells aren't projected on, so their neighbours' counts and shares take in part of that weight.", "The remaining notes are on the crystal's structure and ground state.", "In a crystal of molecules, the gap in r²SCAN+rVV10 was typically 35 to 45% narrower than by G₀W₀ in our tests."], "structure": {"cell": {"a": 5.751, "b": 7.304, "c": 17.127, "beta": 92.87}, "sites": [["N", "2a", 0.0747, 0.0025, 0.2038], ["H", "2a", -0.0086, 0.4395, 0.543], ["H", "2a", 0.0054, 0.8094, 0.8842], ["H", "2a", 0.0915, 0.2778, 0.853], ["H", "2a", 0.129, 0.254, 0.9839], ["H", "2a", 0.1498, 0.2645, 0.3396], ["H", "2a", 0.1081, 1.0116, 0.5849], ["H", "2a", 0.1726, 0.6618, 0.2541], ["H", "2a", 0.2483, 0.5718, 0.1627], ["H", "2a", 0.2463, 0.6792, 0.4619], ["H", "2a", 0.2836, 0.4788, 0.8027], ["H", "2a", 0.2715, 0.2985, 0.6588], ["H", "2a", 0.3046, 0.9513, 0.3493], ["H", "2a", 0.3215, 0.1861, 0.4723], ["H", "2a", 0.38, 0.97, 0.8668], ["H", "2a", 0.4174, 0.7502, 0.2072], ["H", "2a", 0.387, 0.5808, 0.0162], ["H", "2a", 0.4726, 0.0298, 0.1153], ["H", "2a", 0.4378, 0.2446, 0.2377], ["H", "2a", 0.4561, 0.5022, 0.352], ["Fe", "2a", 0.3052, 0.6703, 0.6255], ["C", "2a", 0.0311, 0.7973, 0.6733], ["C", "2a", 0.034, 0.8252, 0.0091], ["C", "2a", 0.0836, 0.8379, 0.1555], ["C", "2a", 0.1104, 0.8565, 0.9345], ["C", "2a", 0.129, 0.5541, 0.7802], ["C", "2a", 0.1655, 0.8832, 0.0751], ["C", "2a", 0.1675, 0.9269, 0.6335], ["C", "2a", 0.1739, 0.4699, 0.5538], ["C", "2a", 0.18, 0.7107, 0.7319], ["C", "2a", 0.2408, 0.6967, 0.1975], ["C", "2a", 0.308, 0.5964, 0.5109], ["C", "2a", 0.3204, 0.9461, 0.925], ["C", "2a", 0.3228, 0.3943, 0.6147], ["C", "2a", 0.3729, 0.9774, 0.0648], ["C", "2a", 0.3997, 0.9219, 0.6671], ["C", "2a", 0.4095, 0.7878, 0.7275], ["C", "2a", 0.4512, 0.0077, 0.9904], ["C", "2a", 0.4518, 0.9742, 0.3901], ["C", "2a", 0.4611, 0.0991, 0.4544]], "relaxed_in": "r²SCAN+rVV10", "starting_structure": "a measured one from the Crystallography Open Database"}, "values": {"filled_shells": {"N 2p": {"electrons_per_atom": 3.6, "centre_eV": -3.72, "lower_mark_eV": -9.0, "upper_mark_eV": -1.3}, "H 1s": {"electrons_per_atom": 0.7, "centre_eV": -6.43, "lower_mark_eV": -9.9, "upper_mark_eV": -3.4}, "Fe 3d": {"electrons_per_atom": 6.7, "centre_eV": -0.61, "lower_mark_eV": -3.6, "upper_mark_eV": 0.0}, "C 2p": {"electrons_per_atom": 2.9, "centre_eV": -5.17, "lower_mark_eV": -9.4, "upper_mark_eV": -1.6}}, "shares_within_0.3_eV_of_the_valence_band_top_percent": {"Fe 3d": 80, "C 2p": 17, "N 2p": 1, "the rest": 1}, "shares_within_0.3_eV_of_the_conduction_band_bottom_percent": {"C 2p": 43, "Fe 3d": 32, "N 2p": 19, "H 1s": 1, "the rest": 4}, "shares_of_the_highest_filled_state_percent": {"Fe 3d": 83, "C 2p": 16, "the rest": 1}, "shares_of_the_lowest_empty_state_percent": {"C 2p": 42, "Fe 3d": 34, "N 2p": 17, "H 1s": 2, "the rest": 5}}, "ground_state": {"method": "r²SCAN+rVV10", "program": "our DFT code", "energy_above_hull_meV_per_atom": 175, "magnetic_order": "none"}, "notes_on_the_results": {"notes": ["The remaining notes are on the crystal's structure and ground state.", "Its volume ends 7% smaller than in the measured structure from which it began. The calculation leaves out thermal and zero-point expansion."]}, "run_times": {"this_property": ["Our DFT code, r²SCAN+rVV10 single point with density of states (80 atoms, 60 k-points, 320-point k-mesh for the density of states): 10 min on 16 vCPUs (Intel Xeon)."]}}